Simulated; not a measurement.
{"formula": "Cs2WCl2F4", "space_group": "C2/m", "property": "electric field gradients and quadrupole couplings", "method": {"name": "r²SCAN+U+rVV10 (U = 3 eV on W)", "program": "dft", "known_error": "In our tests on 74 crystals, none a known magnet or with a U, 83 quadrupole couplings lay typically 10% from the measured ones, but small ones can be far off, and in four salts with nearly degenerate d orbitals Fe's Mössbauer splittings were mostly 1.6 to 3 times too large."}, "notes": ["The gradients are for atoms at rest. Vzz is the tensor's principal value of largest size. A coupling is the size of eQVzz/h, for the isotope's tabulated quadrupole moment Q (Stone, IAEA, INDC(NDS)-0833, 2021).", "Spin–orbit coupling is left out, which can move the gradients at and beside W. In our tests it moved some heavy elements' by next to nothing, and Bi's in Bi₂Se₃ by over half.", "We haven't compared a gradient at W with measurement, so the known error doesn't cover it.", "The gradients are those of the magnetic state, whose order, uneven filling of the orbitals or slight distortion can give a site a gradient or an asymmetry that the structure's symmetry forbids. Where it makes a site's atoms differ, the largest is given. An NQR line leaves out the hyperfine field of that order, which would split it.", "The remaining notes are on the crystal's structure and ground state.", "The magnetic orders were compared without spin–orbit coupling, which is strong on W, and can change which is lowest.", "r²SCAN+U+rVV10 can choose the wrong magnetic order, or give one to a crystal that really has none."], "caution": "The crystal's structure or ground state is in some doubt; see the notes after the results.", "values": {"sites": {"Cs": {"Vzz_1e21_V_per_m2": -6.23, "asymmetry": 0.52, "isotope": "133Cs", "quadrupole_coupling_size_MHz": 0.517, "highest_NQR_line_MHz": 0.108}, "W": {"Vzz_1e21_V_per_m2": 10.4, "asymmetry": 0.65}, "Cl": {"Vzz_1e21_V_per_m2": 12.4, "asymmetry": 0.07, "Vzz_axis": "towards a neighbouring W", "isotope": "35Cl", "quadrupole_coupling_size_MHz": 24.6, "highest_NQR_line_MHz": 12.3}, "F": {"Vzz_1e21_V_per_m2": 7.78, "asymmetry": 0.69}}}, "structure": {"cell": {"a": 11.971, "b": 6.62, "c": 5.246, "beta": 93.43}, "sites": [["Cs", "4i", 0.3573, 0, 0.3115], ["W", "2a", 0, 0, 0], ["Cl", "4i", 0.1758, 0, 0.788], ["F", "8j", 0.061, 0.2139, 0.2245]], "relaxed_in": "r²SCAN+U+rVV10 (U = 3 eV on W)", "starting_structure": "a calculated one from the Alexandria database"}, "ground_state": {"method": "r²SCAN+U+rVV10", "program": "dft", "energy_above_hull_meV_per_atom": 4, "magnetic_order": "antiferromagnetic"}, "notes_on_the_results": {"notes": ["By Löwdin's projections, Cl's p orbital along the axis of Vzz holds 1.67 electrons, and the two across it 1.86 each on average. These counts move charge from anions to cations, so they compare only between sites with like neighbours, and to about 0.03 electron. In our tests an imbalance of under 0.2 electron followed the gradient poorly.", "The remaining notes are on the crystal's structure and ground state.", "The electrons with a U may settle in several states, and this is the lowest that a search found in this cell.", "The gap in r²SCAN+U+rVV10 may be too narrow, but a U on Mo or W can also open a gap in a crystal that is really a metal."]}, "run_times": {"this_property": ["r²SCAN+U+rVV10 single point with electric field gradients (18 atoms, 96 k-points, spin-polarised): 41 s on 16 vCPUs (Intel Xeon).", "r²SCAN+U+rVV10 single point (18 atoms, 96 k-points, spin-polarised): 43 s on 16 vCPUs (Intel Xeon).", "Together these used 22 vCPU-minutes."]}}